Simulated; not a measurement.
{"formula": "Sr2AuGe2", "space_group": "C2/m", "property": "optical response and colour of a metal", "method": {"name": "r²SCAN", "program": "dft", "known_error": "In our tests on 21 metals, its reflectance near 633 nm missed the measured one by 4 percentage points in the median, but by 19 to 28 in copper, TiN and AuAl₂, and in an earlier test by 38 in VN."}, "notes": ["The spectrum is that of independent particles, without local fields or spin–orbit coupling. The free electrons' damping isn't calculated, but taken as 0.1 eV. The transitions between bands are smeared by 0.1 eV, and their lifetimes, which would smooth peaks and dips, are left out.", "A reflectance is a flat surface's at normal incidence, and the colour is that of its mirror reflection in daylight. They and ε are means over polarisations. The film is free-standing and has that mean ε, and the sunlight is AM1.5G. The sphere is far smaller than the wavelength, and a value for a range is a mean over photon energy. The dip is the lowest clear local minimum from 390 to 750 nm, and its place is only rough.", "r²SCAN puts the filled d bands of Au too high, so any transitions from them begin too low, in a true metal by some tenths of an eV.", "The lowest plasmon is taken as the first energy at which ε₁ rises through zero with an ε₂ under 2, or under 5 if that zero is sharp. The strongest peak of energy loss can lie far higher. Over 8 eV ε₁ often grazes zero, so the plasmon can be many eV wide, and another zero could have counted. Its energy hasn't been tested against measurement."], "values": {"unscreened_plasma_energy_of_free_electrons_eV": 2.58, "least_unscreened_plasma_energy_over_polarisations_eV": 1.61, "polarisation_of_plasmon_and_onset": "in the direction in which the crystal conducts best", "lowest_plasmon_eV": 12.35, "interband_onset_eV": null, "reflectance_percent": {"450 nm": 47, "550 nm": 42, "633 nm": 39, "650 nm": 39}, "permittivity_at_633_nm": {"ε1": 6.6, "ε2": 12}, "dip_in_reflectance": {"wavelength_nm": 610, "reflectance_percent": 38}, "interband_ε2": {"0.5 eV": 14, "0.75 eV": 12, "1 eV": 15, "1.25 eV": 14, "1.5 eV": 13, "2 eV": 11, "3 eV": 11, "5 eV": 5.7}, "colour_CIELAB": {"L*": 70, "a*": -2, "b*": -5, "C*": 6}, "sunlight_absorbed_by_an_opaque_piece_percent": 57, "daylight_through_a_10_nm_film_percent": 32, "width_of_hyperbolic_range_eV": 0.0, "absorption_of_a_small_sphere_in_water_um2_per_um3": {"400 to 700 nm": 15, "700 to 1350 nm": 6.7}, "mean_interband_ε2_from_800_to_2500_nm": 14}, "structure": {"cell": {"a": 11.556, "b": 4.549, "c": 11.385, "beta": 117.27}, "sites": [["Sr", "4i", 0.0969, 0, 0.3983], ["Sr", "4i", 0.2882, 0, 0.8476], ["Au", "4i", 0.4373, 0, 0.1838], ["Ge", "4i", 0.043, 0, 0.9202], ["Ge", "4i", 0.3892, 0, 0.3931]], "relaxed_in": "r²SCAN", "starting_structure": "a calculated one from the Alexandria database"}, "ground_state": {"method": "r²SCAN", "program": "dft", "energy_above_hull_meV_per_atom": 4, "magnetic_order": "none"}, "notes_on_the_results": {"notes": ["The free electrons' plasma energy is 2.58 eV (3.5 along b, 2.3 at 21° from a and 1.6 at 48° from c). The plasmon is given for light polarised in the direction in which the crystal conducts best. That polarisation's ε₁ first rises through zero at 0.90 eV, but with an ε₂ of 9.0 that is too damped to count as a plasmon. The lowest zero that is sharp, or has little loss, is the plasmon at 12.35 eV.", "Up to 8 eV, the mean ε₂ of the transitions between bands has local peaks of 17 at 1.1 eV and 15 at 2.6 eV. For light polarised in the direction in which the crystal conducts best, the ε₂ of the transitions between bands is already over 1 at 0.3 eV, the lowest energy that is looked at, so no onset is given. A clear window, in which it stays under 1 just above the plasmon, is looked for only where the plasmon lies under 5 eV.", "At 633 nm, depending on the polarisation, the reflectance runs from 35 to 43%, a contrast of 8 points.", "The absorption of a small sphere of it in water has no strong, clear peak between 0.5 and 5 eV, but rises to 73 μm² per μm³ by 5 eV. The sphere's plasmon needs ε₁ near −3.5 and a small ε₂.", "From 2.69 eV to 5.51 eV, ε₁ is negative for one polarisation and positive for another, and that is the widest of several such stretches. But to count as hyperbolic it has to be larger in size than ε₂ in both, and no such range is 0.05 eV wide. Within that stretch it comes nearest at 3.80 eV, where ε is −2.2 + 6.4i along c and 2.0 + 5.7i perpendicular to the bc plane."]}, "run_times": {"this_property": ["r²SCAN single point with independent-particle optics (10 atoms, 240 k-points, 94 empty bands, k·p interpolation between the k-points): 10 min on 16 vCPUs (AMD EPYC)."]}}